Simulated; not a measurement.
{"formula": "CaCrP2O7", "space_group": "P-1", "property": "band gap", "method": {"name": "HSE06, without phonons or spin–orbit coupling", "program": "dft", "known_error": "In our tests on 44 magnetic insulators of 3d metals, HSE06 missed the measured gap, mostly an edge of absorption, by 0.7 eV on average, and was usually too wide."}, "notes": ["Whether the gap is direct is judged in the zone of the magnetic cell, which is twice as large as the crystal's primitive cell and folds its bands.", "Excitations within a partly filled d shell can absorb light far below this gap.", "The remaining notes are on the crystal's structure and ground state.", "r²SCAN+U can choose the wrong magnetic order, or give one to a crystal that really has none."], "values": {"band_gap_eV": 4.67, "gap_type": "direct", "least_direct_gap_eV": 4.67, "sizes_of_the_largest_moments_within_atomic_spheres_μB": {"Cr": 3.12}}, "structure": {"cell": {"a": 5.913, "b": 6.526, "c": 7.538, "alpha": 81.3, "beta": 87.25, "gamma": 69.09}, "sites": [["Ca", "2i", 0.1953, 0.3244, 0.3355], ["Cr", "2i", 0.216, 0.8787, 0.8302], ["P", "2i", 0.2677, 0.7851, 0.3949], ["P", "2i", 0.3385, 0.3407, 0.8795], ["O", "2i", 0.114, 0.0084, 0.2898], ["O", "2i", 0.1228, 0.641, 0.4631], ["O", "2i", 0.1597, 0.5794, 0.8583], ["O", "2i", 0.2335, 0.1851, 0.8172], ["O", "2i", 0.4383, 0.647, 0.2475], ["O", "2i", 0.4181, 0.8176, 0.5365], ["O", "2i", 0.4424, 0.2676, 0.0703]], "relaxed_in": "r²SCAN+U (U = 1 eV on Cr)", "starting_structure": "a calculated one from the Alexandria database"}, "ground_state": {"method": "r²SCAN+U", "program": "dft", "energy_above_hull_meV_per_atom": 15, "band_gap_eV": 2.88, "magnetic_order": "antiferromagnetic"}, "run_times": {"this_property": ["HSE06 single point with band energies (44 atoms, 18 k-points, bands at 7 k-points, spin-polarised): 2.2 min on 32 vCPUs (Intel Xeon)."]}}